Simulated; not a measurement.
{"formula": "ZnSiAs2", "space_group": "I-42d", "property": "point defect", "of": {"defect": "Si on Zn's site"}, "method": {"name": "DD-RSH-CAM supercell at one k-point, with the atoms held where r²SCAN left them after a search in PBEsol, and corrected for its size", "program": "VASP 6.6.1, with our DFT code for the band gap and the permittivities, and pydefect 0.10.1 for the correction", "known_error": "This sort of defect wasn't checked systematically, but donors' levels deeper than 0.1 eV were 0.4 eV from measured ones on average, and anion vacancies' 0.2 eV."}, "notes": ["Only the nearest neighbours are listed, so longer bonds may be left out.", "The remaining notes are on the crystal's structure and ground state.", "The gap in r²SCAN is typically 20 to 30% too narrow, by our tests."], "values": {"host_band_gap_eV": 1.77, "stable_charges": [2, 1, 0], "transition_levels": [{"charges": "+2/+1", "above_valence_band_eV": 1.09, "below_conduction_band_eV": 0.68}, {"charges": "+1/0", "above_valence_band_eV": 1.33, "below_conduction_band_eV": 0.44}]}, "structure": {"cell": {"a": 5.606, "c": 10.926}, "sites": [["Zn", "4a", 0, 0, 0], ["Si", "4b", 0, 0, 0.5], ["As", "8d", 0.2628, 0.25, 0.125]], "relaxed_in": "r²SCAN", "starting_structure": "a calculated one from the Materials Project"}, "ground_state": {"method": "r²SCAN", "program": "our DFT code", "energy_above_hull_meV_per_atom": 0, "magnetic_order": "none"}, "notes_on_the_results": {"notes": ["Charges from +2 to −2 were calculated, in a supercell of 48 atoms whose images lie 10.4 Å apart. There, at one mean-value k-point, away from Γ, VASP relaxed 18 defect structures with PBEsol, and then, with r²SCAN, the best at each charge that the defect held. A relaxation stops, often at its first step in the second functional, once it is predicted to gain under 4 meV more in the first or 8 meV in the second, and that gain is counted. One that runs out of steps may have up to 50 meV left. The size correction (after Kumagai and Oba) uses a static permittivity of 12.6.", "VASP then ran DD-RSH-CAM on five of the defect's structures and on the perfect cell, with the atoms held. Those are the states that were stable in r²SCAN or might become so, and the hybrid hasn't tested any other charge. The valence-band top is the perfect cell's highest level, moved by r²SCAN's step from its k-point to the true top, and the gap of 1.8 eV is DD-RSH-CAM's by our DFT code. DD-RSH-CAM's share of exact exchange falls from 100% at short range to 9% at long range, which is the inverse of the crystal's electronic permittivity, and is half way between at 0.4 Å.", "As the Fermi level rises through the gap, the defect's charge goes from +2 to +1, then 0. (+2/+1) lies 1.09 eV above the valence-band top and 0.68 eV below the conduction-band bottom. (+1/0) lies 1.33 eV above the valence-band top and 0.44 eV below the conduction-band bottom. No negative state was found to be stable in the gap (though the crossing (0/−1) lies only 0.17 eV inside the conduction band).", "Counting from the valence-band top, the study from r²SCAN's energies, in HSE06's gap of 1.8 eV, has (+2/+1) at 1.00 eV; (+1/0) at 1.27 eV. That puts (+2/+1) 0.77 eV and (+1/0) 0.50 eV below HSE06's conduction-band bottom.", "At a charge of +2, it has 4 As at 2.41 Å, where Zn had 4 As at 2.45 Å. At a charge of +1, with one unpaired electron and 60% of the atoms' spin on one Si and two As, it has 4 As at 2.43 Å, where Zn had 4 As at 2.45 Å. At a charge of 0, it has 3 As at 2.43 Å, 1 Zn at 2.87 Å and 1 Si at 2.91 Å, where Zn had 4 As at 2.45 Å, and lies 1.4 Å off the site."]}, "run_times": {"this_property": ["Our DFT code, r²SCAN DFPT permittivity and Born charges with their ground state (8 atoms, 147 k-points, 9×9×9 k-mesh for the density and further k-points of its own for the field's response): 24 s on 16 vCPUs (AMD EPYC).", "Our DFT code, RPA@r²SCAN dielectric matrix at one q-point with its ground state (8 atoms, 4 k-points, 716 empty bands, 150 eV screening cutoff): 11 s on 16 vCPUs (Intel Xeon).", "Our DFT code, DD-RSH-CAM single point (8 atoms, 5×5×5 k-mesh): 43 s on 16 vCPUs (Intel Xeon).", "Our DFT code, DD-RSH-CAM's screened stand-in single point with band energies (8 atoms, 5×5×5 k-mesh, bands at 3 k-points): 54 s on 16 vCPUs (AMD EPYC).", "Our DFT code, r²SCAN single point (8 atoms, 75 k-points): 4 s on 4 vCPUs (AMD EPYC).", "Our DFT code, HSE06 single point with band energies (8 atoms, 5×5×5 k-mesh, bands at 3 k-points): 44 s on 16 vCPUs (AMD EPYC).", "Our DFT code, r²SCAN single point with band energies (8 atoms, 5×5×5 k-mesh, bands at 4 k-points): 4 s on 4 vCPUs (AMD EPYC).", "Our DFT code, r²SCAN DFPT Γ-point phonons, permittivity and Born charges with their ground state (8 atoms, 147 k-points, 9×9×9 k-mesh for the density and further k-points of its own for the field's response): 49 s on 16 vCPUs (AMD EPYC).", "pydefect, finite-size charge corrections, 21 runs: 1 to 3 s each on 4 vCPUs (AMD EPYC), summing to 43 s.", "Its runs, timed or not, include those on the perfect crystal, and the semilocal search for the defect's structures."]}}